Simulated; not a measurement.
{"property": "how strain changes a hop's barrier", "host": "wurtzite GaN", "formula": "GaN", "defect": "S on a site of N paired with a vacancy of N", "symbol": "S_N–v_N", "method": "Plane-wave PAW DFT, in a supercell of 156 sites with one k-point away from Γ, Gaussian smearing of 0.01 eV and no symmetry, at 0 K and without vibrations, dispersion or spin–orbit coupling. The starts are the lowest form and the highest saddle of the lowest path for long-range travel that a search with elastic bands had found in r²SCAN, without strain and with an older build. That path keeps the vacancy within 4.5 Å of the guest. r²SCAN relaxed the atoms to 0.005 eV/Å without strain, and to 0.01 at each strain of the series. The saddle, to twice those forces, came from a minimum-mode search that tested its curvature and order once but not its ends, and was mostly followed by relaxations across that mode and our own Newton steps along it. HSE06 and PBEsol each moved the atoms again, without strain. Each method has its own lattice and elastic constants, and its cutoff's middle is 570 eV in r²SCAN, 510 eV in HSE06 and 510 eV in PBEsol. Each relaxed cell was searched for lower electronic states. A strained one starts from the unstrained structure and magnetic order, so another form may come lower under strain. Dipoles come from the stress less the perfect supercell's, averaged over the defect's own symmetry. Charged formation energies have Kumagai and Oba's correction, with r²SCAN's static permittivity and its slope in the strain. Their dipoles take the band edge's own slope, in place of the program's estimated offset. A barrier is a plain difference of energies.", "known_error": "This kind missed its check against measurements. The main methods missed five measured migration volumes, all small, by 93% of their mean size on average. Only one was in a host with a gap, germanium, where r²SCAN has the right sign but over twice the size. No saddle's anisotropy was checked. A migration volume can depend on the supercell's size, mostly in oxides and Ge. In r²SCAN a larger supercell changed 13 of 77 migration volumes by over 10% and 0.5 Å³, with a median of 19% among those. Ten of them were among the 32 in oxides, and two among the five in Ge.", "definitions": "Strain and stress are positive in tension. The conventional cell's a lies along x and its b in the plane of x and y, and tensors are listed as xx, yy, zz, yz, xz and xy. The elastic dipole is minus the formation energy's slope in the strain, with the atoms' chemical potentials fixed. The relaxation volume is that energy's slope in the pressure, where 1 Å³ is 6.24 meV/GPa. It's the crystal's change of volume at a fixed number of sites. An atom's listed neighbours are only its nearest, and may leave out bonds that are over about a tenth longer. So these volumes and the series leave out the new site that a vacancy's atom may take elsewhere, which its formation volume and enthalpy would include. A charged defect's values depend on where its electrons go, and have the Fermi level tied to the valence band's top unless they name the conduction band. Where a strain splits either edge, dipoles and slopes take its mean. The barrier is the saddle's energy over the lowest form's, which needn't lie beside it, and leaves out the defect's formation. The migration dipole is the saddle's less the mean over the lowest form's orientations, and a positive migration volume means that pressure raises the barrier. Under biaxial strain the crystal is a film on the named plane with a free face, and under uniaxial stress a bar along the named direction with free sides, both by linear elasticity. Slopes are for the printed orientation under each equivalent plane or direction. The series takes at each sign the one that lowers the energy most, as if the defect could turn, and does so for the form and the saddle separately, so it gives the easiest copy of this hop, which needn't be enough for long-range travel. The barrier's slopes hold only while a strain splits the lowest form's orientations by less than kT.", "notes": ["The guest and the vacancy have formal charges of one sign, so the pair may not stay together.", "Another saddle on the path lay within 0.15 eV of this one, and could become the highest under strain.", "Another form lay within 0.15 eV of the lowest, and could fall below it under strain.", "At the charge +2: In the search this pair lay above its separated parts at every Fermi level, so it isn't bound, and would last only while they can't move.", "This charge needn't be the stable one at a given Fermi level.", "Without strain, one such path runs only within one plane, or any equivalent one, and the search found none as low that spreads further.", "At some strains the program doubted the state or energy of the saddle (replaced_spins)."], "host_crystal": {"space_group": "P6_3mc", "a_b_c_Å": {"r²SCAN": [3.184, 3.184, 5.184], "HSE06": [3.185, 3.185, 5.178], "PBEsol": [3.183, 3.183, 5.185]}, "volume_per_atom_Å3": {"r²SCAN": 11.38, "HSE06": 11.37, "PBEsol": 11.37}, "bulk_modulus_GPa": {"r²SCAN": 196, "HSE06": 199, "PBEsol": 189}, "elastic_constants_in_r²SCAN_GPa": {"C11": 362, "C12": 133, "C13": 94, "C33": 400, "C44": 98, "C66": 115}, "band_gap_eV": {"r²SCAN": 2.37, "HSE06": 3.22, "PBEsol": 1.89}, "gap_under_pressure_meV_per_GPa": {"r²SCAN": 35.7, "HSE06": 38.6, "PBEsol": 34.9}}, "lowest_form": {"charge": 2, "net_spin_μB": 0, "structure_in_r²SCAN": {"point_group_within_0.1_Å": "1", "in_words": "One S has 4 Ga at 2.25 to 2.28 Å, and lies on a site of N, which in the perfect crystal has 4 neighbours at a mean 1.95 Å. A site of N, which in the perfect crystal has 4 neighbours at a mean 1.95 Å, is empty, with 1 Ga at 1.68 Å and 3 Ga at 1.99 to 2.14 Å from its middle. The host's other largest moves are Ga by 0.44 Å and Ga by 0.33 Å.", "nearest_atoms_Å": ["S -1.54 -0.01 -0.01", "Ga 0.39 -0.99 0.71", "Ga 3.15 -0.95 0.67", "Ga 1.54 1.97 0.71", "Ga 1.54 -0.01 -2.13", "Ga -1.65 2.11 0.74", "Ga -1.65 0.02 -2.27", "Ga -3.44 -1.04 0.74"]}, "Bader_charges_and_volumes_in_r²SCAN": "S -1.04 e and 20.8 Å³; the perfect host's Ga +1.67 e and 9.2 Å³; the perfect host's N -1.67 e and 13.6 Å³", "elastic_dipole_eV": {"r²SCAN": [14.9, 18.0, 13.5, 0.6, 1.0, -1.3], "HSE06": [14.8, 17.8, 13.6, 0.6, 1.0, -1.3], "PBEsol": [14.2, 16.8, 12.0, 0.5, 1.0, -1.2]}, "relaxation_volume_Å3": {"r²SCAN": 12.6, "HSE06": 12.4, "PBEsol": 12.2}, "relaxation_volume_with_the_Fermi_level_at_the_conduction_band_Å3": {"r²SCAN": 24.0, "HSE06": 24.8, "PBEsol": 23.4}}, "saddle": {"charge": 2, "net_spin_μB": 0, "structure_in_r²SCAN": {"point_group_within_0.1_Å": "1", "in_words": "One S has 4 Ga at 2.25 to 2.28 Å, and lies on a site of N, which in the perfect crystal has 4 neighbours at a mean 1.95 Å. One N lies between the sites, with 1 Ga at 1.83 Å and 2 Ga at 2.14 to 2.15 Å. A site of N, which in the perfect crystal has 4 neighbours at a mean 1.95 Å, is empty, with 1 Ga at 1.69 Å and 3 Ga at 1.97 to 2.09 Å from its middle. A site of N, which in the perfect crystal has 4 neighbours at a mean 1.95 Å, is empty, with 4 Ga at 1.95 to 2.17 Å from its middle. The host's other largest moves are Ga by 0.41 Å, Ga by 0.32 Å and Ga by 0.31 Å.", "nearest_atoms_Å": ["N -0.01 -0.35 0.51", "S -0.51 1.63 -1.90", "Ga 1.26 0.54 -0.97", "Ga 1.29 -1.17 1.51", "Ga -0.52 -1.88 -1.25", "Ga -2.11 -1.03 1.32", "Ga 2.68 1.67 1.30", "Ga -0.65 1.54 1.29", "Ga -0.55 -4.00 1.37", "Ga -0.54 3.76 -1.17", "Ga -2.41 0.65 -1.17", "Ga -0.53 1.66 -4.17"]}, "Bader_charges_and_volumes_in_r²SCAN": "S -1.05 e and 20.4 Å³; N -1.51 e and 13.3 Å³", "elastic_dipole_eV": {"r²SCAN": [26.9, 16.4, 12.4, -2.6, 1.1, -5.8], "HSE06": [27.0, 16.5, 13.2, -2.5, 1.3, -5.7], "PBEsol": [25.1, 15.5, 11.3, -2.4, 1.1, -5.6]}, "relaxation_volume_Å3": {"r²SCAN": 15.2, "HSE06": 15.2, "PBEsol": 14.7}, "relaxation_volume_with_the_Fermi_level_at_the_conduction_band_Å3": {"r²SCAN": 26.6, "HSE06": 27.6, "PBEsol": 25.9}}, "hop": {"largest_moves_between_its_ends": "N by (1.6, 2.7, 0.0) Å", "barrier_eV": {"r²SCAN": 4.2, "HSE06": 4.36, "PBEsol": 3.82}, "migration_dipole_eV": {"r²SCAN": [10.5, 0.0, -1.0, -2.6, 1.1, -5.8], "HSE06": [10.8, 0.2, -0.4, -2.5, 1.3, -5.7], "PBEsol": [9.7, 0.0, -0.6, -2.4, 1.1, -5.6]}, "migration_volume_Å3": {"r²SCAN": 2.6, "HSE06": 2.8, "PBEsol": 2.6}, "slopes_of_the_barrier": {"meV_per_%_of_biaxial_strain": {"(0 0 1)": {"r²SCAN": -110, "HSE06": -112, "PBEsol": -100}}, "meV_per_%_of_strain_under_uniaxial_stress": {"[1 0 0]": {"r²SCAN": -106, "HSE06": -108, "PBEsol": -97}, "[1 1 0]": {"r²SCAN": 64, "HSE06": 62, "PBEsol": 63}, "[0 1 0]": {"r²SCAN": -69, "HSE06": -69, "PBEsol": -66}}}, "classical_rates_with_an_assumed_prefactor_of_1e13_per_s": {"at_400_°C": {"log10_of_hops_per_s": {"r²SCAN": -18.5, "HSE06": -19.7, "PBEsol": -15.6}, "factor_at_1_GPa_of_pressure": {"r²SCAN": 0.76, "HSE06": 0.74, "PBEsol": 0.76}, "range_of_the_methods_in_decades": 4.1}, "at_1000_°C": {"log10_of_hops_per_s": {"r²SCAN": -3.6, "HSE06": -4.3, "PBEsol": -2.1}, "factor_at_1_GPa_of_pressure": {"r²SCAN": 0.86, "HSE06": 0.85, "PBEsol": 0.86}, "range_of_the_methods_in_decades": 2.2}}}, "agreement_of_the_methods": "Each of the defect's volumes and slopes has 3 methods. Of the 9 that aren't close to zero, they agree on every sign, and their range is a median 6% of the largest size. With r²SCAN in a supercell of 312 sites with its own shape and k-point, the migration volume is 2.5 Å³ against 2.6, which differs by 1% of the host's volume per atom. Its dipole's components change by up to 0.3 eV and its principal values by 0.3, of at most 13.4. The barrier there is 4.16 eV against 4.20, a change of 1%.", "series_in_r²SCAN": {"hydrostatic_pressure": {"volume_change_%": [-1.5, 0.0, 1.5], "pressure_GPa": [3.05, 0.0, -2.84], "lowest_form": {"mean_distance_from_S_to_its_4_nearest_Ga_Å": [2.259, 2.271, 2.282], "mean_distance_from_an_empty_site_of_N_to_its_neighbours_Å": [1.947, 1.973, 2.0]}, "saddle": {"mean_distance_from_S_to_its_4_nearest_Ga_Å": [2.254, 2.264, 2.275], "mean_distance_from_an_empty_site_of_N_to_its_neighbours_less_any_that_has_left_its_site_Å": [1.967, 1.988, 2.01]}, "barrier_eV": [4.247, 4.202, 4.152]}, "biaxial_strain_on_(0 0 1)": {"strain_%": [-2.0, -1.0, 0.0, 1.0, 2.0], "stress_GPa": [-9.67, -4.67, 0.0, 4.32, 8.31], "volume_change_per_unit_strain": 1.53, "lowest_form": {"mean_distance_from_S_to_its_4_nearest_Ga_Å": [2.248, 2.259, 2.271, 2.283, 2.295], "mean_distance_from_an_empty_site_of_N_to_its_neighbours_Å": [1.934, 1.952, 1.973, 1.996, 2.018]}, "saddle": {"mean_distance_from_S_to_its_4_nearest_Ga_Å": [2.242, 2.253, 2.264, 2.276, 2.288], "mean_distance_from_an_empty_site_of_N_to_its_neighbours_less_any_that_has_left_its_site_Å": [1.946, 1.966, 1.988, 2.01, 2.033]}, "barrier_eV": [4.4, 4.307, 4.202, 4.088, 3.966]}, "uniaxial_stress_along_[1 0 0]_unless_another_is_named": {"strain_%": [-1.0, 0.0, 1.0], "stress_GPa": [-3.1, 0.0, 2.98], "volume_change_per_unit_strain": 0.52, "lowest_form": {"direction": ["[1 0 0]", null, "[0 1 0]"], "mean_distance_from_S_to_its_4_nearest_Ga_Å": [2.267, 2.271, 2.276], "mean_distance_from_an_empty_site_of_N_to_its_neighbours_Å": [1.971, 1.973, 1.984]}, "saddle": {"direction": ["[1 1 0]", null, "[1 0 0]"], "mean_distance_from_S_to_its_4_nearest_Ga_Å": [2.261, 2.264, 2.269], "mean_distance_from_an_empty_site_of_N_to_its_neighbours_less_any_that_has_left_its_site_Å": [1.982, 1.988, 1.998]}, "barrier_eV": [4.157, 4.202, 4.114]}}, "run_times": ["r²SCAN relaxation and search for lower states of the perfect supercell, in the DFT code (156 atoms): 181 s on 8 vCPUs (AMD EPYC).", "r²SCAN relaxation and search for lower states, in the DFT code (155 atoms): 213 s on 8 vCPUs (Intel Xeon).", "r²SCAN relaxations and searches for lower states under strain of the perfect supercell, in the DFT code, 5 runs (156 atoms): 207 to 513 s each on 8 vCPUs (AMD EPYC).", "r²SCAN relaxations and searches for lower states under strain, in the DFT code (155 atoms): 2,872 s on 8 vCPUs (Intel Xeon).", "r²SCAN saddle search and search for lower states, in the DFT code (155 atoms): 3,866 s on 8 vCPUs (Intel Xeon).", "r²SCAN saddle searches and searches for lower states under strain, in the DFT code (155 atoms): 6,079 s on 8 vCPUs (Intel Xeon).", "HSE06 relaxation and search for lower states of the perfect supercell, in the DFT code (156 atoms): 30 s on one H200.", "HSE06 relaxation and search for lower states, in the DFT code (155 atoms): 2,250 s on 16 vCPUs (Intel Xeon).", "HSE06 saddle search and search for lower states, in the DFT code (155 atoms): 2,569 s on 16 vCPUs (AMD EPYC).", "PBEsol relaxation and search for lower states of the perfect supercell, in the DFT code (156 atoms): 77 s on 8 vCPUs (AMD EPYC).", "PBEsol relaxation and search for lower states, in the DFT code (155 atoms): 739 s on 8 vCPUs (Intel Xeon).", "PBEsol saddle search and search for lower states, in the DFT code (155 atoms): 204 s on 8 vCPUs (Intel Xeon).", "r²SCAN relaxation and search for lower states of the perfect supercell, in the DFT code (312 atoms): 165 s on 32 vCPUs (AMD EPYC).", "r²SCAN relaxation and search for lower states, in the DFT code (311 atoms): 239 s on 32 vCPUs (Intel Xeon).", "r²SCAN saddle search and search for lower states, in the DFT code (311 atoms): 1,074 s on 32 vCPUs (AMD EPYC)."]}